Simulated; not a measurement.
{"formula": "BeAlSiO4(OH)", "space_group": "P2_1/c", "property": "the elastic constants, and the bulk, shear and Young's moduli", "method": {"name": "small strains, starting from the crystal as relaxed in revPBE", "program": "our DFT code", "run_in": "revPBE", "as_run": ["Our DFT code strained the relaxed crystal, in revPBE."], "in_general": "The cell is strained slightly along each independent direction, its atoms are relaxed, and the elastic constants are read from the stresses, in the ground state's own method and magnetic order. The moduli are Hill's means for a dense polycrystal at 0 K. They say how a perfect crystal gives at first, and nothing of when it yields or breaks. Our DFT code, VASP or ABINIT gives the forces and stresses, and our own scripts fit the constants to them. Outside our DFT code they also relax the atoms, and they correct VASP's stress for its cutoff."}, "notes": ["Our DFT code strained the relaxed crystal, in revPBE."], "structure": {"cell": {"a": 4.713, "b": 14.597, "c": 4.857, "beta": 100.46}, "sites": [["Be", "4e", 0.0441, 0.1988, 0.3255], ["Al", "4e", 0.4571, 0.5552, 0.2497], ["H", "4e", 0.5101, 0.2027, 0.4737], ["Si", "4e", 0.0369, 0.6005, 0.6769], ["O", "4e", 0.0224, 0.6998, 0.8429], ["O", "4e", 0.1525, 0.6239, 0.381], ["O", "4e", 0.2652, 0.5337, 0.8821], ["O", "4e", 0.2859, 0.0522, 0.9001], ["O", "4e", 0.3769, 0.1673, 0.3384]], "relaxed_in": "revPBE", "starting_structure": "a measured one from the Crystallography Open Database"}, "values": {"bulk_modulus_in_GPa": 137, "shear_modulus_in_GPa": 88, "Young's_modulus_in_GPa": 218}, "notes_on_the_results": {"notes": ["Elastic constants in GPa (atoms relaxed under strains of about 1%, x along a and y in the plane of a and b): C₁₁ = 253, C₁₂ = 73.4, C₁₃ = 90.3, C₂₂ = 235, C₂₃ = 73.6, C₃₃ = 284, C₄₄ = 95.8, C₅₅ = 100, C₆₆ = 73.6, C₁₅ = 14.8, C₂₅ = 16.4, C₃₅ = −10.4, C₄₆ = 12.8.", "A polycrystal, by Hill's mean: bulk modulus 137 GPa, shear modulus 88.0 GPa, Young's modulus 218 GPa, Poisson's ratio 0.24."]}, "run_times": {"this_calculation": ["Our DFT code, revPBE relaxation in a fixed cell for the elastic constants, 9 runs (36 atoms, 64 k-points): from 10 s (5 steps) to 34 s (6 steps) on 16 vCPUs, summing to 2.8 min."]}}